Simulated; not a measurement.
{"formula": "La4Mn5Si4O22", "space_group": "C2/m", "property": "band gap", "method": {"name": "HSE06, without phonons or spin–orbit coupling", "program": "dft", "known_error": "In our tests on 44 magnetic insulators of 3d metals, HSE06 missed the measured gap, mostly an edge of absorption, by 0.7 eV on average, and was usually too wide."}, "notes": ["Whether the gap is direct is judged in the zone of the magnetic cell, which is twice as large as the crystal's primitive cell and folds its bands.", "The remaining notes are on the crystal's structure and ground state.", "r²SCAN+U can choose the wrong magnetic order, or give one to a crystal that really has none."], "values": {"band_gap_eV": 2.3, "gap_type": "indirect", "least_direct_gap_eV": 2.48, "sizes_of_the_largest_moments_within_atomic_spheres_μB": {"Mn": 4.24}}, "structure": {"cell": {"a": 14.077, "b": 5.585, "c": 11.708, "beta": 114.3}, "sites": [["La", "4i", 0.2621, 0, 0.2392], ["La", "4i", 0.448, 0, 0.7521], ["Mn", "2a", 0, 0, 0], ["Mn", "4h", 0, 0.2478, 0.5], ["Mn", "4i", 0.2314, 0, 0.499], ["Si", "4i", 0.087, 0, 0.7626], ["Si", "4i", 0.3344, 0, 0.9502], ["O", "4i", 0.0027, 0, 0.82], ["O", "4i", 0.0824, 0, 0.4858], ["O", "4i", 0.2076, 0, 0.8651], ["O", "4i", 0.3637, 0, 0.0973], ["O", "4i", 0.4139, 0, 0.5121], ["O", "8j", 0.074, 0.2453, 0.6795], ["O", "8j", 0.1219, 0.2692, 0.0984], ["O", "8j", 0.2104, 0.2521, 0.3768]], "relaxed_in": "r²SCAN+U (U = 1.7 eV on Mn)", "starting_structure": "a calculated one from the Materials Project"}, "ground_state": {"method": "r²SCAN+U", "program": "dft", "energy_above_hull_meV_per_atom": 0, "band_gap_eV": 1.24, "magnetic_order": "antiferromagnetic"}, "run_times": {"this_property": ["HSE06 single point with band energies (70 atoms, 8 k-points, bands at 6 k-points, spin-polarised): 2.1 min on 32 vCPUs (AMD EPYC)."]}}